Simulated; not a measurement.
{"formula": "SrIr2Si2", "space_group": "Fddd", "property": "Mössbauer parameters", "of": {"nucleus": "193Ir"}, "method": {"name": "r²SCAN", "program": "dft", "known_error": "These runs use's own PAW data, which differ from the ground state's."}, "notes": ["Spin–orbit coupling is left out, which can move the gradients at and beside Ir. In our tests it moved some heavy elements' by next to nothing, and Bi's in Bi₂Se₃ by over half.", "The line was fitted to shifts from −2.26 to +0.26 mm/s, so one outside that range may be further off."], "structure": {"origin_choice": 2, "cell": {"a": 6.062, "b": 10.094, "c": 12.6}, "sites": [["Sr", "8a", 0.125, 0.125, 0.125], ["Ir", "16g", 0.125, 0.125, 0.505], ["Si", "16f", 0.125, 0.4424, 0.125]], "relaxed_in": "r²SCAN", "starting_structure": "a calculated one from the Alexandria database"}, "values": {"sites": {"Ir": {"isomer_shift_mm_per_s": 0.32, "quadrupole_splitting_mm_per_s": -1.29, "Vzz_1e21_V_per_m2": -8.1, "asymmetry": 0.43, "Vzz_axis": "along c"}}}, "ground_state": {"method": "r²SCAN", "program": "dft", "energy_above_hull_meV_per_atom": 10, "magnetic_order": "none"}, "notes_on_the_results": {"notes": ["The parameters are for atoms at rest. Velocities are for the γ ray of 73 keV. The splitting has the sign of eQVzz, for the ground level's tabulated quadrupole moment Q of +751 mb (Stone, IAEA, INDC(NDS)-0833, 2021).", "By Löwdin's projections in the DFT code, Ir's d orbitals hold 8.12 electrons, and dxy + dx²−y² − (dxz + dyz)/2 − dz² is +0.11, with z along the axis of Vzz. These counts move charge from anions to cations, so they compare only between sites with like neighbours, and to about 0.03 electron. A positive imbalance makes Vzz more positive, but uneven p orbitals, which aren't counted, often outweigh it.", "The isomer shift is against Ir metal, from the density at the nucleus by a straight line that is fitted to the measured shifts of 7 sites. So few sites make the known error itself unsure, and five of them are complex ions, which we calculated in salts of our own choice.", "The remaining notes are on the crystal's structure and ground state.", "The crystal lies 10 meV per atom above another structure of this formula, one built by analogy with a form of BaIr₂Si₂, in space group P2_1/c."]}, "run_times": {"this_property": ["r²SCAN single point with electric field gradients (10 atoms, 2,048 k-points): 1.7 min on 4 vCPUs (Intel Xeon).", "r²SCAN single point with electric field gradients on a coarser k-mesh as a check (10 atoms, 1,024 k-points): 44 s on 4 vCPUs (Intel Xeon).", "r²SCAN single point (10 atoms, 525 k-points): 30 s on 4 vCPUs (AMD EPYC).", "Together these used 12 vCPU-minutes."]}}